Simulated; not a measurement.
{"formula": "MnO", "space_group": "Fm-3m", "property": "the electronic and static permittivities, Born charges and optical vibrations at Γ", "method": {"name": "the dielectric response, starting from the crystal as relaxed in r²SCAN+D4", "program": "our DFT code", "run_in": "PBEsol+U", "as_run": ["Perturbation theory here doesn't take r²SCAN+D4 with spin, so the crystal was relaxed again in PBEsol+U, with a U of 3.9 eV on Mn. Its cell is then 3.0% larger, and its gap on the k-mesh is 1.64 eV."], "in_general": "Perturbation theory gives the electronic permittivity and Born charges, without dispersion corrections. Where it can't take the ground state's functional, the crystal is relaxed in another. Harmonic vibrations give the ions' part. Against measurements, r²SCAN's electronic permittivity was typically 5% off (HSE06's 2%), at worst 31% high or 66% low, and the top frequency 3%. Across 120 crystals, r²SCAN's static permittivity was typically 4% off below 20, and 21% above. Our DFT code gives the electrons' response and force constants. A repeat uses VASP. Our own scripts take slopes where VASP gives only forces or Berry phases, impose symmetry and sum rules, find the modes, and apply Gonze and Lee's formulas.", "caveats": ["In our tests on other crystals, without a U, PBEsol's electronic permittivity was typically 10% above measurement, and more at narrow gaps."]}, "notes": ["Our DFT code calculated the response to a field and the vibrations at Γ by perturbation theory in PBEsol+U, for the relaxed crystal, in its magnetic order and averaged over that order's domains."], "structure": {"cell": {"a": 4.403}, "sites": [["Mn", "4a", 0, 0, 0], ["O", "4b", 0.5, 0.5, 0.5]], "relaxed_in": "r²SCAN+D4", "starting_structure": "a measured one from the Crystallography Open Database"}, "values": {"electronic_permittivity": 5.21, "static_permittivity": 22.0, "refractive_index": 2.284, "birefringence": 0, "lowest_optical_vibration_at_Γ_in_cm⁻¹": 250, "highest_vibration_at_Γ_without_the_longitudinal_shift_in_cm⁻¹": 250, "highest_vibration_at_Γ_with_the_longitudinal_shift_in_cm⁻¹": 513}, "notes_on_the_results": {"notes": ["Perturbation theory here doesn't take r²SCAN+D4 with spin, so the crystal was relaxed again in PBEsol+U, with a U of 3.9 eV on Mn. Its cell is then 3.0% larger, and its gap on the k-mesh is 1.64 eV. In our tests on other crystals, without a U, PBEsol's electronic permittivity was typically 10% above measurement, and more at narrow gaps.", "Electronic permittivity ε∞, with the ions held: 5.21. Well below the gap and above the vibrations, the mean gives a refractive index of 2.284.", "Born charges in e, as means over directions: Mn +2.41, O −2.41.", "Static permittivity, with the ions free and the cell held: 22.0. The ions' part comes from the vibration at 250 cm⁻¹, whose kinetic energy is 77% O and 23% Mn.", "Optical vibrations at Γ, without the longitudinal shift, in cm⁻¹: 250* (×3). Those marked * are infrared-active. With the field that a long polar wave brings, the highest frequency in any direction is 513 cm⁻¹."]}, "run_times": {"this_calculation": ["Our DFT code, PBEsol+U single point, 2 runs (4 atoms, spin-polarised): 1 s (196 k-points) and 7 s (864 k-points) on 4 vCPUs (Intel Xeon).", "Our DFT code, PBEsol+U relaxation (4 atoms, 196 k-points, spin-polarised, 5 steps): 4 s on 4 vCPUs (Intel Xeon).", "Our DFT code, PBEsol+U single point with band energies, 2 runs (4 atoms, 864 k-points, spin-polarised): 2 s (bands at 18 k-points) and 4 s (bands at 150 k-points) on 4 vCPUs (Intel Xeon).", "Our DFT code, PBEsol+U DFPT Γ-point phonons, permittivity and Born charges with their ground state (4 atoms, 432 k-points, 576-point k-mesh for the field's response in a reduced basis, spin-polarised): 1.9 min on 4 vCPUs (AMD EPYC).", "Together these used 8.9 vCPU-minutes."]}}